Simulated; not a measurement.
{"formula": "Bi2O2(TeO3)", "space_group": "Aem2", "property": "point defect", "of": {"defect": "Pm on Bi's site", "site": ["Bi", "8d", 0.1088, 0.085, 0.4682]}, "method": {"name": "r²SCAN+rVV10 supercell at one k-point, searched from several starting structures in PBEsol, corrected for its size, and set against HSE06's band edges, with the 4f electrons of Pm held in the core, as many as Pm³⁺ has", "program": "VASP 6.6.1, with our DFT code for the band edges and the permittivity, and pydefect 0.10.1 for the correction", "known_error": "This sort of defect wasn't checked systematically, but donors' levels deeper than 0.1 eV were 0.4 eV from measured ones on average, and anion vacancies' 0.6 eV; any level at which the 4f shell of Pm gains or loses an electron is missing, and so is any charge that needs one; formation energies were 0.5 eV off for Schottky and Frenkel pairs, nearly all in halides, and a like calculation of neutral oxygen vacancies was 0.8 eV off."}, "notes": ["Charges from +4 to −2 were calculated, in a supercell of 96 atoms whose images lie 11.5 Å apart. There, at one mean-value k-point, away from Γ, VASP relaxed 23 defect structures with PBEsol, and then, with r²SCAN+rVV10, the best at each charge that the defect held. A relaxation stops, often at its first step in the second functional, once it is predicted to gain under 4 meV more in the first or 8 meV in the second, and that gain is counted. One that runs out of steps may have up to 50 meV left. The size correction (after Kumagai and Oba) uses a static permittivity of 17 to 51 by axis. Of three sites it is on the one that is lowest at a charge of 0, by 0.21 and 0.27 eV in PBEsol. Its other charges were started only there, and on another site its levels may differ.", "The 4f electrons of Pm are held in the core, so any band edge, level or trapping that they would bring is left out.", "An electron that might trap itself beside it wasn't sought. Only the nearest neighbours are listed, so longer bonds may be left out. In such a compound of Bi, HSE06's gap may be too wide as well as too narrow, and the levels' depths err with it. The edges' error also passes into the formation energies of charged states, and of those with a shallow or localised carrier.", "The remaining notes are on the crystal's structure and ground state.", "Without spin–orbit coupling, a wide gap in r²SCAN+rVV10 of an oxide of Bi is typically within about 10% of the measured edge of absorption."], "caution": "Some of these results are doubtful; see the notes after them.", "structure": {"cell": {"a": 11.542, "b": 16.442, "c": 5.497}, "sites": [["Bi", "4c", 0.1208, 0.25, 0], ["Bi", "4c", 0.3763, 0.25, 0.4822], ["Bi", "8d", 0.1088, 0.085, 0.4682], ["Te", "8d", 0.3685, 0.0797, 0.9602], ["O", "4a", 0, 0, 0.2671], ["O", "4c", 0.2095, 0.25, 0.3492], ["O", "8d", 0.0186, 0.1606, 0.1884], ["O", "8d", 0.2349, 0.0454, 0.1216], ["O", "8d", 0.2965, 0.1593, 0.7682], ["O", "8d", 0.4336, 0.1449, 0.2061]], "relaxed_in": "r²SCAN+rVV10", "starting_structure": "a measured one from the Crystallography Open Database"}, "values": {"host_band_gap_eV": 3.14, "stable_charges": null, "transition_levels": [{"charges": "+3/+2", "above_valence_band_eV": null, "below_conduction_band_eV": null}, {"charges": "+2/0", "above_valence_band_eV": null, "below_conduction_band_eV": null}], "formation_energy_with_fermi_level_at_valence_band_top_eV": {"+3": -1.34, "+2": null, "0": -0.04}, "formation_energy_with_fermi_level_in_mid_gap_eV": -0.04, "growth_for_these_energies": {"favours_the_defect": "most", "chemical_potentials_from_elements_at_0_K_eV": {"Pm": -6.92, "Bi": -0.6}, "in_equilibrium_with": ["solid Bi₂O₂Te from the Materials Project", "solid Pm₂TeO₆ (structure by analogy)"]}, "unpaired_electrons_outside_4f_shells": {"+3": 1, "+2": 0, "0": 0}}, "ground_state": {"method": "r²SCAN+rVV10", "program": "our DFT code", "energy_above_hull_meV_per_atom": 0, "magnetic_order": "none"}, "notes_on_the_results": {"notes": ["Aligned by the mean electrostatic potential, HSE06's valence-band top lies 0.45 eV below r²SCAN+rVV10's, and its conduction-band bottom 0.23 eV above r²SCAN+rVV10's, whose gap is 2.47 eV with the supercell's settings. These values leave out spin–orbit coupling, which narrows the ground state's gap by 0.07 eV. Unless it is said below, a deep level stays put while those edges move, so its depth changes by that edge's shift.", "At a charge of 0, it has 8 O at 2.37 to 2.59 Å, where Bi had 6 O at 2.18 to 2.72 Å. At a charge of +3, with one unpaired electron and 77% of the atoms' spin on two O, it has 8 O at 2.37 to 2.53 Å, where Bi had 5 O at 2.18 to 2.50 Å, and lies 0.5 Å off the site, and one O atom has moved 1.2 Å off its site.", "The following capture's numbers are only for information, and aren't settled, since the energy of one of its two charges isn't. At a charge of +3 the defect can capture an electron from the conduction-band bottom, which frees 2.51 eV. The atoms then move, by 4.6 amu^½ Å in mass-weighted distance, and give 0.89 eV to phonons, so the emission peaks at 1.62 eV. Of that relaxation, 0.19 eV is the correction for the cell's size, mostly for the ions' polarisation beyond it. The motion and its forces are only those within the cell. By the forces that set off that motion, the phonons' mean energy is 77 meV, and so the Huang–Rhys factor is 12. That makes the band 0.62 eV wide at half its height in the cold, and 0.65 eV at 300 K. The two states' parabolas cross 0.74 eV up, which is the classical barrier to capture without light. Any error in HSE06's gap passes into these energies. This capture is at the level (+3/+2), 0.63 eV above the valence-band top and 2.51 eV below the conduction-band bottom. That isn't among the levels above, since the state at a charge of +2 misses being stable by 0.20 eV where it comes nearest. In that state, it has 8 O at 2.30 to 2.54 Å, where Bi had 5 O at 2.18 to 2.50 Å, and lies 0.4 Å off the site, and one O atom has moved 1.1 Å off its site.", "The closed shell at a charge of +2 came out unstable beside a stable open one, from whose structure it wasn't started. So a lower form or spin of it may have been missed, and its energy and levels aren't settled.", "These numbers aren't settled, and are only for information. The charges that came out stable are +3 and 0. With the Fermi level at the valence-band top, the formation energy came out at −0.71 eV at a charge of +2. Counted from the valence-band top, the runs put the level (+3/0) at 0.43 eV.", "With the Fermi level at the valence-band top, the formation energy is −0.43 eV at a charge of +1. By these runs that charge is never stable.", "O₂ is taken as no richer than at 1000 K and 1 bar, and all else is at 0 K. With the Fermi level less than 0.45 eV above the valence-band top its energy is below zero, so it would form until it had pushed the Fermi level back. When neutral it costs about nothing, so it mixes freely with the host."]}, "run_times": {"this_property": ["Our DFT code, r²SCAN single point (32 atoms, 24 k-points): 40 s on 4 vCPUs (Intel Xeon 6975P-C).", "Our DFT code, r²SCAN single point (32 atoms, 96 k-points): 19 s on 16 vCPUs (AMD EPYC).", "Our DFT code, r²SCAN single point with band energies, 3 runs (32 atoms): from 35 s (48 k-points, bands at 4 k-points) to 1.9 min (24 k-points, bands at 28 k-points) on 4 vCPUs, summing to 3.4 min.", "Our DFT code, HSE06 single point with band energies (32 atoms, 24 k-points, bands at 1 k-point): 2.4 min on 32 vCPUs (AMD EPYC).", "Our DFT code, r²SCAN DFPT Γ-point phonons, permittivity and Born charges with their ground state (32 atoms, 45 k-points, further k-points of its own for the field's response): 11 s on one H100 GPU.", "Our DFT code, r²SCAN DFPT Γ-point phonons with their ground state (32 atoms, 120 k-points): 6.2 min on 16 vCPUs (AMD EPYC).", "pydefect, finite-size charge corrections, 31 runs: 2 to 11 s each on 4 vCPUs, summing to 1.8 min.", "Its runs, timed or not, include those on the perfect crystal, and any on an element, but not those behind its hull of competing phases."]}}